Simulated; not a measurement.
{"formula": "Ca7Rh20B14", "space_group": "Fmmm", "property": "orbital make-up of the electronic states", "method": {"name": "r²SCAN, with Löwdin's projections of the states", "program": "our DFT code", "known_error": "In our tests on 61 crystals, our DFT code and VASP agreed within 0.05 eV on a centre and 1 point on a share nine times in ten, but another choice of orbitals often changes a share by 10 to 60% of itself, and typically moves a centre by 0.1 eV, or by 0.3 for an early metal's d and 0.7 for a metal's p."}, "notes": ["Our DFT code projects the states on free atoms' orbitals, made orthogonal by Löwdin's method, and our own script averages over energy, so counts and shares are approximate.", "A shell's centre is the mean energy of the middle 80% of its filled states, over all its element's atoms, and its marks are the means around their 10% and 90% points. Its count includes its share of the bonds, so a formally empty shell has one too.", "Energies are from the Fermi level, and states are counted down to −12 eV, or −17 for B 2p. A shell may have gaps between its marks, so its centre is a mean and needn't be a level. Weight in a distant band can pull a mark far out, and the centre too.", "Densities of states are of both spins, and are converged to about 5%, except beside narrow peaks and in dips. Those at the Fermi level are averaged over about 0.1 eV, so beside a steep edge they take in its tail.", "The rest of the states lies in shells that aren't named, such as most elements' outer s, or in no orbital, as between the atoms. Most metals' empty p shells aren't projected on, so their neighbours' counts and shares take in part of that weight.", "The empty d shell of Ca is projected on for the shares, and not for the counts.", "The d shell of Ca is wide enough to take in part of the neighbours' states, so its weight at the Fermi level can be too high."], "values": {"filled_shells": {"Rh 4d": {"electrons_per_atom": 8.3, "centre_eV": -3.25, "lower_mark_eV": -6.1, "upper_mark_eV": -1.4}, "B 2p": {"electrons_per_atom": 2.4, "centre_eV": -4.31, "lower_mark_eV": -6.5, "upper_mark_eV": -1.3}}, "states_at_the_fermi_level_per_eV_per_atom": 0.2, "mean_states_per_eV_per_atom_in_ranges_from_the_fermi_level": {"−1.5 to 0 eV": 0.45, "−0.3 to 0 eV": 0.2, "0 to 0.3 eV": 0.2, "0 to 1.5 eV": 0.33}, "shares_at_the_fermi_level_percent": {"Rh 4d": 52, "B 2p": 26, "Ca 3d": 8, "the rest": 14}, "states_at_the_fermi_level_per_eV_per_atom_of_its_element": {"Ca 3d": 0.098, "Rh 4d": 0.21, "B 2p": 0.15}}, "structure": {"cell": {"a": 5.535, "b": 9.668, "c": 40.33}, "sites": [["Ca", "4a", 0, 0, 0], ["Ca", "8i", 0, 0, 0.073], ["Ca", "8i", 0, 0, 0.1465], ["Ca", "8i", 0, 0, 0.222], ["Rh", "8f", 0.25, 0.25, 0.25], ["Rh", "8i", 0, 0, 0.3193], ["Rh", "8i", 0, 0, 0.3919], ["Rh", "8i", 0, 0, 0.464], ["Rh", "16j", 0.25, 0.25, 0.0361], ["Rh", "16j", 0.25, 0.25, 0.1083], ["Rh", "16j", 0.25, 0.25, 0.1803], ["B", "8h", 0, 0.3337, 0], ["B", "16m", 0, 0.1609, 0.2834], ["B", "16m", 0, 0.1666, 0.3556], ["B", "16m", 0, 0.166, 0.4278]], "relaxed_in": "r²SCAN", "starting_structure": "a measured one from the Crystallography Open Database"}, "ground_state": {"method": "r²SCAN", "program": "our DFT code", "energy_above_hull_meV_per_atom": 0, "magnetic_order": "none"}, "notes_on_the_results": {"notes": ["Within 1.5 eV of the Fermi level the density of states, per eV and atom and averaged over about 0.1 eV, is highest (1.27) at the lower end of that range. Within 1.5 eV of the Fermi level it is lowest (0.18) at −0.25 eV."]}, "run_times": {"this_property": ["Our DFT code, r²SCAN single point with density of states, 2 runs (41 atoms, 8×8×8 k-mesh, 14×14×14 k-mesh for the density of states): 10 to 11 min each on 16 vCPUs (AMD EPYC).", "Of these, the runs added for the analysis of the shells (methods run: r²SCAN) used 2.7 vCPU-hours.", "Of these, the runs added for the analysis of the Fermi level (methods run: r²SCAN) used 3.0 vCPU-hours.", "A calculation may also rest on runs that weren't added for it."]}}